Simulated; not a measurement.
{"formula": "Rb2GdScS4", "space_group": "P-3m1", "property": "effective masses", "method": {"name": "r²SCAN+rVV10 without spin–orbit coupling or phonons, as the bare bands' conductivity masses, averaged over each edge's carriers at 300 K", "program": "The DFT code and BoltzTraP2 26.3.1", "known_error": "We have no test on magnets, whose masses depend strongly on the functional."}, "notes": ["A carrier's mass is the harmonic mean over directions.", "The distance to the next band is the least at one k-point, among the states within 0.1 eV of the edge.", "The masses are averaged over magnetic domains.", "Spin–orbit coupling on its heavy atoms can change the masses markedly.", "The moments are held in their order, which a real crystal may have lost at 300 K. Another order, even of nearly the same energy, can halve or double a heavy mass.", "The remaining notes are on the crystal's structure and ground state.", "The gap in r²SCAN+rVV10 is typically 20 to 30% too narrow, by our tests.", "r²SCAN+rVV10 can choose the wrong magnetic order, or give one to a crystal that really has none."], "structure": {"cell": {"a": 3.959, "c": 15.172}, "sites": [["Rb", "2d", "1/3", "2/3", 0.2561], ["Gd", "1a", 0, 0, 0], ["Sc", "1b", 0, 0, 0.5], ["S", "2d", "1/3", "2/3", 0.5889], ["S", "2d", "1/3", "2/3", 0.8984]], "relaxed_in": "r²SCAN+rVV10", "starting_structure": "a calculated one from the Open Quantum Materials Database"}, "values": {"electron_mass_mₑ": 0.87, "electron_masses_by_direction_mₑ": {"in the ab plane": 0.74, "along c": 1.4}, "electron_density_of_states_mass_mₑ": 1.8, "effective_density_of_conduction_states_at_300_K_per_cm3": 5.9e+19, "distance_to_the_next_conduction_band_of_its_spin_eV": 0.01, "hole_mass_mₑ": 1.1, "hole_masses_by_direction_mₑ": {"in the ab plane": 0.75, "along c": 25}, "hole_density_of_states_mass_mₑ": 3.3, "effective_density_of_valence_states_at_300_K_per_cm3": 1.5e+20, "distance_to_the_next_valence_band_of_its_spin_eV": 0.0}, "ground_state": {"method": "r²SCAN+rVV10", "program": "dft", "energy_above_hull_meV_per_atom": 18, "magnetic_order": "antiferromagnetic"}, "notes_on_the_results": {"notes": ["The magnetic cell is twice as large as the crystal's primitive cell. That folds the bands, so the next band can be the same one, brought from another wavevector."]}, "run_times": {"this_property": ["r²SCAN+rVV10 single point with band energies, 7 runs (16 atoms, 144 k-points, spin-polarised): from 23 s (bands at 1 k-point) to 2.5 min (bands at 255 k-points) on 16 vCPUs, summing to 8.3 min.", "BoltzTraP2, band interpolation and Boltzmann transport (16 atoms, 18 bands, 792 irreducible k-points): 30 s on 4 vCPUs (Intel Xeon).", "Together these used 2.3 vCPU-hours."]}}